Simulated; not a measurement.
{"formula": "Rh2PdSb", "space_group": "I4/mmm", "property": "orbital make-up of the electronic states", "method": {"name": "r²SCAN, with Löwdin's projections of the states", "program": "our DFT code", "known_error": "In our tests on 61 crystals, our DFT code and VASP agreed within 0.05 eV on a centre and 1 point on a share nine times in ten, but another choice of orbitals often changes a share by 10 to 60% of itself, and typically moves a centre by 0.1 eV, or by 0.3 for an early metal's d and 0.7 for a metal's p."}, "notes": ["Our DFT code projects the states on free atoms' orbitals, made orthogonal by Löwdin's method, and our own script averages over energy, so counts and shares are approximate.", "A shell's centre is the mean energy of the middle 80% of its filled states, over all its element's atoms, and its marks are the means around their 10% and 90% points. Its count includes its share of the bonds, so a formally empty shell has one too.", "Energies are from the Fermi level, and states are counted down to −12 eV, or −17 for Sb 5s and Sb 5p. A shell may have gaps between its marks, so its centre is a mean and needn't be a level. Weight in a distant band can pull a mark far out, and the centre too.", "Densities of states are of both spins, and are converged to about 5%, except beside narrow peaks and in dips. Those at the Fermi level are averaged over about 0.1 eV, so beside a steep edge they take in its tail.", "The rest of the states lies in shells that aren't named, such as most elements' outer s, or in no orbital, as between the atoms. Most metals' empty p shells aren't projected on, so their neighbours' counts and shares take in part of that weight.", "These states are calculated without spin–orbit coupling, which would split Sb 5p."], "values": {"filled_shells": {"Rh 4d": {"electrons_per_atom": 8.5, "centre_eV": -2.43, "lower_mark_eV": -5.0, "upper_mark_eV": -0.5}, "Pd 4d": {"electrons_per_atom": 9.3, "centre_eV": -2.87, "lower_mark_eV": -5.0, "upper_mark_eV": -0.7}, "Sb 5s": {"electrons_per_atom": 1.5, "centre_eV": -10.69, "lower_mark_eV": -11.5, "upper_mark_eV": -5.3}, "Sb 5p": {"electrons_per_atom": 3.1, "centre_eV": -4.89, "lower_mark_eV": -6.5, "upper_mark_eV": -1.8}}, "states_at_the_fermi_level_per_eV_per_atom": 0.88, "mean_states_per_eV_per_atom_in_ranges_from_the_fermi_level": {"−1.5 to 0 eV": 1.34, "−0.3 to 0 eV": 1.36, "0 to 0.3 eV": 0.59, "0 to 1.5 eV": 0.5}, "shares_at_the_fermi_level_percent": {"Rh 4d": 66, "Pd 4d": 24, "Sb 5p": 5, "Sb 5s": 1, "the rest": 4}, "states_at_the_fermi_level_per_eV_per_atom_of_its_element": {"Rh 4d": 1.17, "Pd 4d": 0.85, "Sb 5s": 0.026, "Sb 5p": 0.18}}, "structure": {"cell": {"a": 4.16, "c": 7.135}, "sites": [["Rh", "4d", 0, 0.5, 0.25], ["Pd", "2a", 0, 0, 0], ["Sb", "2b", 0, 0, 0.5]], "relaxed_in": "r²SCAN", "starting_structure": "a calculated one from the Alexandria database"}, "ground_state": {"method": "r²SCAN", "program": "our DFT code", "energy_above_hull_meV_per_atom": 64, "magnetic_order": "none"}, "notes_on_the_results": {"notes": ["Within 1.5 eV of the Fermi level the density of states, per eV and atom and averaged over about 0.1 eV, is highest (2.26) at −1.30 eV. It stays above half of that from −2.23 to −0.98 eV, which reaches beyond those 1.5 eV. Within 1.5 eV of the Fermi level it is lowest (0.33) at +0.55 eV."]}, "run_times": {"this_property": ["Our DFT code, r²SCAN single point with density of states (4 atoms, 10×10×10 k-mesh, 18×18×18 k-mesh for the density of states): 19 s on 4 vCPUs (AMD EPYC)."]}}